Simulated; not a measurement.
{"formula": "C20H18N2O8", "space_group": "P-1", "property": "band gap", "method": {"name": "HSE06, without phonons or spin–orbit coupling, but for the values that name the coupling", "program": "dft", "known_error": ""}, "notes": ["HSE06's band edges were sought on its k-mesh, at points where the ground state's bands lie at or near their edges, and where its own levels pointed to a narrower gap. So a place that symmetry doesn't fix is usually taken from those bands, and is only rough.", "Coordinates of k are in the reciprocal axes of the conventional cell."], "values": {"band_gap_eV": 3.2, "gap_type": "indirect", "valence_top_at": "near k = (0.2, 0.02, −0.18)", "conduction_bottom_at": "zone-boundary point k = (0.5, 0.5, 0.5)", "least_direct_gap_eV": 3.34, "least_direct_gap_at": "zone-boundary point k = (0.5, 0.5, 0.5)", "band_gap_with_spin_orbit_eV": 3.2}, "structure": {"cell": {"a": 3.676, "b": 9.808, "c": 12.531, "alpha": 76.22, "beta": 86.28, "gamma": 78.24}, "sites": [["C", "2i", -0.004, 0.0991, 0.1165], ["C", "2i", 0.0604, 0.0039, 0.9482], ["C", "2i", 0.0996, 0.4305, 0.3639], ["C", "2i", 0.1152, 0.3406, 0.2933], ["C", "2i", 0.1959, 0.5634, 0.3236], ["C", "2i", 0.3073, 0.6016, 0.2145], ["C", "2i", 0.328, 0.5069, 0.1463], ["C", "2i", 0.4409, 0.0086, 0.5498], ["C", "2i", 0.4646, 0.5441, 0.0347], ["C", "2i", 0.4932, 0.8684, 0.4095], ["H", "2i", 0.0093, 0.3951, 0.4478], ["H", "2i", 0.0363, 0.2369, 0.3163], ["H", "2i", 0.2068, 0.0884, 0.9078], ["H", "2i", 0.1911, 0.6378, 0.3756], ["H", "2i", 0.2105, 0.3043, 0.1382], ["H", "2i", 0.275, 0.0496, 0.7303], ["H", "2i", 0.2943, 0.9324, 0.603], ["H", "2i", 0.3865, 0.7042, 0.1817], ["H", "2i", 0.5169, 0.652, 0.0105], ["O", "2i", 0.1117, 0.9217, 0.7839], ["O", "2i", 0.1484, 0.2022, 0.069], ["O", "2i", 0.3377, 0.7765, 0.4664], ["O", "2i", 0.3892, 0.1372, 0.6913], ["N", "2i", 0.2267, 0.379, 0.1886]], "relaxed_in": "r²SCAN+rVV10", "starting_structure": "a measured one from the Crystallography Open Database"}, "ground_state": {"method": "r²SCAN+rVV10", "program": "dft", "energy_above_hull_meV_per_atom": 218, "band_gap_eV": 2.51, "magnetic_order": "none"}, "notes_on_the_results": {"notes": ["Spin–orbit coupling doesn't change the gap in r²SCAN on this structure, and so is taken not to change HSE06's.", "The remaining notes are on the crystal's structure and ground state.", "Its volume ends 8% smaller than in the measured structure from which it began. The calculation leaves out thermal and zero-point expansion."]}, "run_times": {"this_property": ["HSE06 single point with band energies (48 atoms, 24 k-points, bands at 6 k-points): 45 s on 32 vCPUs (Intel Xeon).", "r²SCAN single point, 2 runs (48 atoms): 10 s (24 k-points) and 22 s (112 k-points) on 16 vCPUs (Intel Xeon).", "r²SCAN single point with band energies, 2 runs (48 atoms, 24 k-points): 17 s (bands at 46 k-points) and 23 s (bands at 106 k-points) on 16 vCPUs (Intel Xeon).", "r²SCAN+SOC single point with band energies (48 atoms, 24 k-points, with a search for the band edges over many further k-points): 42 s on 16 vCPUs (Intel Xeon).", "Together these used 54 vCPU-minutes.", "Of these, the runs added for a study of the band edges with spin–orbit coupling (methods run: r²SCAN, r²SCAN+SOC) used 30 vCPU-minutes.", "A calculation may also rest on runs that weren't added for it."]}}